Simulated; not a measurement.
{"formula": "ScGeTe", "space_group": "P4/nmm", "property": "orbital make-up of the electronic states", "method": {"name": "r²SCAN, with Löwdin's projections of the states", "program": "our DFT code", "known_error": "In our tests on 61 crystals, our DFT code and VASP agreed within 0.05 eV on a centre and 1 point on a share nine times in ten, but another choice of orbitals often changes a share by 10 to 60% of itself, and typically moves a centre by 0.1 eV, or by 0.3 for an early metal's d and 0.7 for a metal's p."}, "notes": ["Our DFT code projects the states on free atoms' orbitals, made orthogonal by Löwdin's method, and our own script averages over energy, so counts and shares are approximate.", "A shell's centre is the mean energy of the middle 80% of its filled states, over all its element's atoms, and its marks are the means around their 10% and 90% points. Its count includes its share of the bonds, so a formally empty shell has one too.", "Energies are from the Fermi level, and states are counted down to −17 eV. A shell may have gaps between its marks, so its centre is a mean and needn't be a level. Weight in a distant band can pull a mark far out, and the centre too.", "Densities of states are of both spins, and are converged to about 5%, except beside narrow peaks and in dips. Those at the Fermi level are averaged over about 0.1 eV, so beside a steep edge they take in its tail.", "The rest of the states lies in shells that aren't named, such as most elements' outer s, or in no orbital, as between the atoms. Most metals' empty p shells aren't projected on, so their neighbours' counts and shares take in part of that weight.", "The d shell of Sc is wide enough to take in part of the neighbours' states, so its weight in the filled states and at the Fermi level can be too high.", "These states are calculated without spin–orbit coupling, which would split Te 5p."], "structure": {"origin_choice": 2, "cell": {"a": 3.867, "c": 8.945}, "sites": [["Sc", "2c", 0.25, 0.25, 0.2532], ["Ge", "2a", 0.75, 0.25, 0], ["Te", "2c", 0.25, 0.25, 0.6318]], "relaxed_in": "r²SCAN", "starting_structure": "a calculated one from the Alexandria database"}, "values": {"filled_shells": {"Sc 3d": {"electrons_per_atom": 1.9, "centre_eV": -1.97, "lower_mark_eV": null, "upper_mark_eV": -0.3}, "Ge 4s": {"electrons_per_atom": 1.5, "centre_eV": -8.03, "lower_mark_eV": -10.8, "upper_mark_eV": -3.4}, "Ge 4p": {"electrons_per_atom": 2.8, "centre_eV": null, "lower_mark_eV": null, "upper_mark_eV": -0.5}, "Te 5s": {"electrons_per_atom": 1.8, "centre_eV": -11.23, "lower_mark_eV": -12.2, "upper_mark_eV": -8.8}, "Te 5p": {"electrons_per_atom": 4.5, "centre_eV": -2.85, "lower_mark_eV": -4.8, "upper_mark_eV": -0.9}}, "states_at_the_fermi_level_per_eV_per_atom": 0.48, "mean_states_per_eV_per_atom_in_ranges_from_the_fermi_level": {"−1.5 to 0 eV": 0.59, "−0.3 to 0 eV": 0.49, "0 to 0.3 eV": 0.45, "0 to 1.5 eV": 0.25}, "shares_at_the_fermi_level_percent": {"Sc 3d": 39, "Ge 4p": 33, "Te 5p": 21, "Ge 4s": 3, "Te 5s": 1, "the rest": 3}, "states_at_the_fermi_level_per_eV_per_atom_of_its_element": {"Sc 3d": 0.57, "Ge 4s": 0.043, "Ge 4p": 0.47, "Te 5s": 0.008, "Te 5p": 0.3}}, "ground_state": {"method": "r²SCAN", "program": "our DFT code", "energy_above_hull_meV_per_atom": 143, "magnetic_order": "none"}, "notes_on_the_results": {"notes": ["Part of Ge 4p lies far down, among the s bands, which pull its lower mark down to −8.1 eV, and can pull its centre too, which comes out at −2.74 eV, so neither is given as a value.", "Part of Sc 3d lies far down, among the s bands, which pull its lower mark down to −7.0 eV, so that isn't given as a value.", "Within 1.5 eV of the Fermi level the density of states, per eV and atom and averaged over about 0.1 eV, is highest (0.86) at −0.70 eV. It stays above half of that from −1.08 to +0.23 eV. Within 1.5 eV of the Fermi level it is lowest (0.068) at +1.25 eV."]}, "run_times": {"this_property": ["Our DFT code, r²SCAN single point with density of states (6 atoms, 324 k-points, 2,312-point k-mesh for the density of states): 31 s on 4 vCPUs (AMD EPYC)."]}}